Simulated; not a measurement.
{"formula": "Ce5C2Br9", "space_group": "Pnma", "property": "a calculation that gave no result", "of": {"calculation": "a calculation under pressure"}, "method": {"name": "a calculation under pressure, for the crystal as relaxed in r²SCAN+U (U = 1 eV on Ce)", "program": "The DFT code for the ground state"}, "notes": ["The remaining notes are on the crystal's structure and ground state.", "In our tests on UO₂, CeO₂ and CeF₃, the gap in r²SCAN+U was about 1 to 3 eV too narrow (against the measured gaps in Chen and Kaltsoyannis, J. Phys. Chem. C 126, 11426, 2022; Lukens et al., Chemical Science, 2023; and Itoh et al., Journal of Luminescence, 2009).", "r²SCAN+U can choose the wrong magnetic order, or give one to a crystal that really has none."], "caution": "The crystal's structure or ground state is in some doubt; see the notes after the results.", "structure": {"cell": {"a": 11.31, "b": 9.929, "c": 16.673}, "sites": [["Ce", "4c", 0.0376, 0.25, 0.0648], ["Ce", "4c", 0.069, 0.25, 0.8416], ["Ce", "4c", 0.366, 0.25, 0.1455], ["Ce", "8d", 0.1918, 0.5468, 0.4484], ["C", "4c", 0.1793, 0.25, 0.9561], ["C", "4c", 0.2553, 0.25, 0.0269], ["Br", "4c", 0.1183, 0.25, 0.4365], ["Br", "4c", 0.1341, 0.25, 0.2262], ["Br", "4c", 0.3399, 0.25, 0.7907], ["Br", "8d", 0.0688, 0.0359, 0.6085], ["Br", "8d", 0.1149, 0.5726, 0.0594], ["Br", "8d", 0.1311, 0.5508, 0.8233]], "relaxed_in": "r²SCAN+U (U = 1 eV on Ce)", "starting_structure": "a measured one from the Crystallography Open Database"}, "ground_state": {"method": "r²SCAN+U", "program": "dft", "energy_above_hull_meV_per_atom": 0, "magnetic_order": "ferrimagnetic", "kind_of_order_is_decided_in_this_method": false}, "notes_on_the_results": {"notes": ["It was stopped before it finished.", "The remaining notes are on the crystal's structure and ground state.", "Two compounds that might be among its lowest competing phases, Ce₅C₂Br₈ (structure by analogy, space group P-1, with 60 atoms in its primitive cell) and Ce₁₂C₆Br₁₇ (structure by analogy, space group C2/c, with 70 atoms in its primitive cell), went uncalculated, so the energy above the hull may be too low.", "The magnetic order is undecided, since the runs disagree on how the lowest states rank. Its opposed Ce moments are equal, as in an antiferromagnet, and it counts as ferrimagnetic only because no symmetry relates their sites."]}, "run_times": {"this_calculation": ["r²SCAN+U relaxation in a fixed cell, with its SCF unconverged, 7 runs (64 atoms, 24 k-points, spin-polarised): 47 to 98 min each on 32 vCPUs (Intel Xeon), summing to 8.5 h.", "r²SCAN+U relaxation in a fixed cell, 2 runs (64 atoms, 24 k-points, spin-polarised, 8 steps): 3.7 to 4.2 h each on 32 vCPUs (Intel Xeon).", "r²SCAN+U relaxation in a fixed cell, out of memory, 5 runs (64 atoms, 24 k-points, spin-polarised): 4 to 7 s each on 32 vCPUs (Intel Xeon), summing to 29 s.", "Together these used 522 vCPU-hours."]}}